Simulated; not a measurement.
{"formula": "CsUV3O11", "space_group": "P2_1/c", "property": "effective masses", "method": {"name": "r²SCAN+rVV10 without spin–orbit coupling or phonons, as the bare bands' conductivity masses, averaged over each edge's carriers at 300 K", "program": "The DFT code and BoltzTraP2 26.3.1", "known_error": "We have no test on f bands, whose masses depend strongly on the functional."}, "notes": ["A carrier's mass is the harmonic mean over directions.", "The distance to the next band is the least at one k-point, among the states within 0.1 eV of the edge.", "Values are capped at 50 mₑ. A heavier mass is only rough, and the interpolation's noise can make it far too light.", "In reality an actinide's 5f bands are much changed by spin–orbit coupling and by correlation, which are left out, so the figures for any edge that is made of them are only a rough guide.", "Coordinates of k are in the reciprocal axes of the conventional cell.", "The remaining notes are on the crystal's structure and ground state.", "Where empty 5f levels set the gap, that in r²SCAN+rVV10 can be far narrower than a hybrid functional's, and we haven't tested it against measurement.", "With spin–orbit coupling a gap in r²SCAN+rVV10 is usually too narrow, so it needn't be nearer the real one than the gap without."], "caution": "The crystal's structure or ground state is in some doubt; see the notes after the results.", "values": {"electron_mass_mₑ": 2.0, "electron_masses_by_direction_mₑ": {"along b": 1.2, "along c": 1.5, "normal to the bc plane": "over 50"}, "electron_density_of_states_mass_mₑ": 5.5, "effective_density_of_conduction_states_at_300_K_per_cm3": 3.3e+20, "conduction_bottom_at": "zone-boundary point k = (0.5, 0, 0)", "distance_to_the_next_conduction_band_eV": 0.0, "hole_mass_mₑ": 2.5, "hole_masses_by_direction_mₑ": {"along c": 1.6, "along b": 1.8, "normal to the bc plane": "over 50"}, "hole_density_of_states_mass_mₑ": 4.5, "effective_density_of_valence_states_at_300_K_per_cm3": 2.4e+20, "valence_top_at": "zone-boundary point k = (0.5, 0, 0)", "distance_to_the_next_valence_band_eV": 0.0}, "structure": {"cell": {"a": 12.035, "b": 6.799, "c": 11.868, "beta": 108.23}, "sites": [["Cs", "4e", 0.0562, 0.2348, 0.3781], ["U", "4e", 0.3198, 0.5013, 0.193], ["V", "4e", 0.2716, 0.7494, 0.9276], ["V", "4e", 0.274, 0.0042, 0.1786], ["V", "4e", 0.3646, 0.249, 0.9569], ["O", "4e", 0.1312, 0.7448, 0.8822], ["O", "4e", 0.134, 0.0199, 0.1351], ["O", "4e", 0.1625, 0.0092, 0.6418], ["O", "4e", 0.3074, 0.6913, 0.5867], ["O", "4e", 0.3088, 0.6918, 0.7914], ["O", "4e", 0.3075, 0.0049, 0.8969], ["O", "4e", 0.3119, 0.0041, 0.4826], ["O", "4e", 0.3175, 0.1909, 0.0879], ["O", "4e", 0.3201, 0.1905, 0.2971], ["O", "4e", 0.475, 0.5033, 0.2429], ["O", "4e", 0.5031, 0.2451, 0.0014]], "relaxed_in": "r²SCAN+rVV10", "starting_structure": "a measured one from the Crystallography Open Database"}, "ground_state": {"method": "r²SCAN+rVV10", "program": "dft", "energy_above_hull_meV_per_atom": 0, "magnetic_order": "none"}, "notes_on_the_results": {"notes": ["Electrons, whose edge lies at the zone-boundary point k = (0.5, 0, 0): 1.22 mₑ along b, 1.54 along c and 6500 normal to the bc plane, with a harmonic mean of 2.05. Their density-of-states mass, with all bands and valleys, is 5.53 mₑ. Two bands meet at the edge, to within 5 meV.", "Holes, whose edge lies at the zone-boundary point k = (0.5, 0, 0): 1.63 mₑ along c, 1.76 along b and 150 normal to the bc plane, with a harmonic mean of 2.52. Their density-of-states mass, with all bands and valleys, is 4.46 mₑ. At the edge's own wavevector, the next band lies 0.01 eV lower. Among the states within 0.1 eV of the edge, that vertical distance falls to zero.", "The remaining notes are on the crystal's structure and ground state.", "The ground state's band edges weren't searched for again with spin–orbit coupling, so its gap with that may be too wide."]}, "run_times": {"this_property": ["r²SCAN+rVV10 single point with band energies, 7 runs (64 atoms, 12 k-points): from 13 s (bands at 1 k-point) to 5.9 min (bands at 258 k-points) on 16 vCPUs, summing to 13 min.", "BoltzTraP2, band interpolation and Boltzmann transport (64 atoms, 22 bands, 412 irreducible k-points): 13 s on 4 vCPUs (AMD EPYC).", "Together these used 3.4 vCPU-hours."]}}